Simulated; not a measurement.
{"formula": "WO3", "space_group": "P6_3cm", "property": "refractive index and optical absorption", "method": {"name": "r²SCAN by independent particles, moved to HSE06's gap, without excitons, local fields, phonons or spin–orbit coupling", "program": "dft", "known_error": "In our tests on 54 crystals with direct gaps over 1.2 eV, it missed the refractive index measured below the gap by 3% on average, while Abbe numbers were about a quarter too high, and absorption near the edge was often only half the measured."}, "notes": ["If p, d or f levels of W form a band edge, spin–orbit coupling mixes them, which can brighten a weak or forbidden transition, though not one that parity forbids, and can shrink the spread between polarisations.", "The onsets share the error of HSE06's gap. In our tests on 25 oxides of early transition metals to which it gave 2 to 4 eV, HSE06 missed the measured gap, mostly an edge of absorption, by 0.4 eV on average, and was usually too wide.", "Coordinates of k are in the reciprocal axes of the conventional cell.", "The remaining notes are on the crystal's structure and ground state.", "The gap in r²SCAN is typically 20 to 30% too narrow, by our tests.", "With spin–orbit coupling a gap in r²SCAN is usually too narrow, so it needn't be nearer the real one than the gap without."], "caution": "Some of these results are doubtful; see the notes after them.", "values": {"refractive_index_at_long_wavelengths": 2.16, "electronic_permittivity": 4.65, "refractive_index_at_589_nm": 2.24, "refractive_index_at_589_nm_by_polarisation": {"across c": 2.26, "along c": 2.22}, "birefringence_at_long_wavelengths": 0.034, "birefringence_at_589_nm": 0.042, "abbe_number": 18, "onset_of_direct_absorption_at_1_per_μm_eV": 4.1, "onset_above_band_gap_eV": 0.79, "onset_of_direct_absorption_at_10_per_μm_eV": 4.54, "direct_absorption_at_589_nm_per_μm": 0, "efficiency_of_an_ideal_solar_cell_0.5_μm_thick_by_direct_absorption_percent": 0.2}, "measured": ["Measured on WO3 (P21/c): electronic permittivity 5 (300 K).", "Measured on WO3 (P21/c): refractive index 2.5 (single crystal, 298 K, mean of principal indices, modified Chaulnes method).", "Measured on WO3 (P21/c): refractive index 2.3.", "Measured on WO3 (P21/c): size of the birefringence 0.42 (single crystal, 298 K, maximum birefringence, modified Chaulnes method)."], "structure": {"cell": {"a": 7.385, "c": 7.674}, "sites": [["W", "6c", 0.471, 0, 0], ["O", "6c", 0.4969, 0, 0.2303], ["O", "12d", 0.2086, 0.4253, 0.4775]], "relaxed_in": "r²SCAN", "starting_structure": "a calculated one from the Materials Project"}, "ground_state": {"method": "r²SCAN", "program": "dft", "energy_above_hull_meV_per_atom": 11, "magnetic_order": "none"}, "notes_on_the_results": {"notes": ["Every transition is moved up by 0.91 eV, which makes the least direct gap 3.31 eV, as in HSE06. That is also its band gap, to within 0.02 eV.", "The transition across r²SCAN's least direct gap, at a point near k = (0.1, 0, 0), is forbidden or nearly so: its Kane energy 2|p|²/m is under 0.01 eV. The first transition at that point whose mean Kane energy is 1 eV or more lies 1.25 eV higher.", "Direct absorption that is under 1 per μm, but can still matter in a thick piece, begins at the least direct gap of 3.31 eV.", "Some polarisation reaches 1 per μm at 4.06 eV, and at 4.25 eV all of them do, a spread of 0.19 eV. By axis, it is first reached at 4.06 eV across c and 4.25 eV along c.", "Up to 10 eV, the mean ε₂, smoothed, has a peak of 11 at 5.5 eV.", "Spin–orbit coupling, which is left out, narrows the least direct gap by 0.12 eV, and may move the onsets by as much.", "The remaining notes are on the crystal's structure and ground state.", "The crystal lies 11 meV per atom above another structure of this formula, a measured one (COD 2106293) in space group P-1."]}, "run_times": {"this_property": ["HSE06 single point with band energies (24 atoms, 3×3×3 k-mesh, bands at 2 k-points): 33 s on 16 vCPUs (AMD EPYC).", "r²SCAN single point with independent-particle optics, 2 runs (24 atoms, 4×4×4 k-mesh): 31 s (1 k-point for the optics, 65 empty bands) and 15 min (106 empty bands) on 4 vCPUs (AMD EPYC).", "Together these used 71 vCPU-minutes."]}}